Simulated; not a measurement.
{"formula": "Nb2FeRuSb2", "space_group": "Pm", "property": "Mössbauer parameters", "of": {"nucleus": "99Ru"}, "method": {"name": "r²SCAN", "program": "dft", "known_error": "In our tests its isomer shifts missed 11 measured ones by 0.06 mm/s on average, of a range of 1.9."}, "notes": ["The parameters are for atoms at rest. Velocities are for the γ ray of 89.4 keV. The coupling is eQVzz, for the excited level's tabulated quadrupole moment Q of +231 mb (Stone, IAEA, INDC(NDS)-0833, 2021). A site's number counts its element's sites in the structure's order.", "The isomer shift is against Ru metal, from the density at the nucleus by a straight line that is fitted to the measured shifts of 11 sites. Four of those are complex ions, which we calculated in salts of our own choice. We haven't compared this nucleus's calculated couplings with measured ones.", "Spin–orbit coupling is left out, which can move the gradients at and beside Sb. In our tests it moved some heavy elements' by next to nothing, and Bi's in Bi₂Se₃ by over half.", "The remaining notes are on the crystal's structure and ground state.", "r²SCAN puts the magnetic metals Cr, Fe and Co too low in energy beside many of their compounds, so one that has been made can seem unstable, most of all where that element is among its competing phases."], "caution": "The crystal's structure or ground state is in some doubt; see the notes after the results.", "structure": {"cell": {"a": 7.414, "b": 4.271, "c": 14.187, "beta": 99.87}, "sites": [["Nb", "1a", 0, 0, 0], ["Nb", "1a", 0.2429, 0, 0.7509], ["Nb", "1a", 0.4916, 0, 0.5025], ["Nb", "1a", 0.7459, 0, 0.2431], ["Nb", "1b", 0.0042, 0.5, 0.5035], ["Nb", "1b", 0.2452, 0.5, 0.2435], ["Nb", "1b", 0.4999, 0.5, 0.0033], ["Nb", "1b", 0.757, 0.5, 0.7548], ["Fe", "1a", 0.1857, 0, 0.5649], ["Fe", "1a", 0.6863, 0, 0.0624], ["Fe", "1a", 0.9395, 0, 0.8155], ["Fe", "1b", 0.1859, 0.5, 0.061], ["Ru", "1a", 0.4324, 0, 0.3092], ["Ru", "1b", 0.4364, 0.5, 0.8149], ["Ru", "1b", 0.6864, 0.5, 0.5661], ["Ru", "1b", 0.9355, 0.5, 0.3096], ["Sb", "1a", 0.1233, 0, 0.3799], ["Sb", "1a", 0.3708, 0, 0.1189], ["Sb", "1a", 0.6331, 0, 0.879], ["Sb", "1a", 0.8816, 0, 0.6299], ["Sb", "1b", 0.1191, 0.5, 0.878], ["Sb", "1b", 0.3658, 0.5, 0.6254], ["Sb", "1b", 0.6234, 0.5, 0.3759], ["Sb", "1b", 0.8724, 0.5, 0.1187]], "relaxed_in": "r²SCAN", "starting_structure": "a calculated one from the Open Quantum Materials Database"}, "values": {"sites": {"Ru1": {"isomer_shift_mm_per_s": -0.19, "quadrupole_coupling_mm_per_s": 0.08, "Vzz_1e21_V_per_m2": 0.97, "asymmetry": 0.31, "Vzz_axis": "along c (along its bonds to Nb and Sb)"}, "Ru2": {"isomer_shift_mm_per_s": -0.19, "quadrupole_coupling_mm_per_s": -0.03, "Vzz_1e21_V_per_m2": -0.37, "asymmetry": 0.55, "Vzz_axis": "at 21° to its shortest bond (to Nb)"}, "Ru3": {"isomer_shift_mm_per_s": -0.18, "quadrupole_coupling_mm_per_s": -0.02, "Vzz_1e21_V_per_m2": -0.2, "asymmetry": 0.8, "Vzz_axis": "at 65° to its shortest bond (to Nb)"}, "Ru4": {"isomer_shift_mm_per_s": -0.19, "quadrupole_coupling_mm_per_s": 0.09, "Vzz_1e21_V_per_m2": 1.1, "asymmetry": 0.25, "Vzz_axis": "along its bonds to Nb and Sb"}}, "mean_isomer_shift_mm_per_s": -0.19}, "ground_state": {"method": "r²SCAN", "program": "dft", "energy_above_hull_meV_per_atom": 15, "magnetic_order": "none"}, "notes_on_the_results": {"notes": ["By Löwdin's projections, Ru1's d orbitals hold 7.55 electrons, and dxy + dx²−y² − (dxz + dyz)/2 − dz² is +0.03, with z along the axis of Vzz; Ru2's d orbitals hold 7.55 electrons, and dxy + dx²−y² − (dxz + dyz)/2 − dz² is +0.01, with z along the axis of Vzz; Ru4's d orbitals hold 7.55 electrons, and dxy + dx²−y² − (dxz + dyz)/2 − dz² is +0.04, with z along the axis of Vzz. These counts move charge from anions to cations, so they compare only between sites with like neighbours, and to about 0.03 electron. A positive imbalance makes Vzz more positive, but uneven p orbitals, which aren't counted, often outweigh it.", "The remaining notes are on the crystal's structure and ground state.", "Without spin–orbit coupling, a narrow gap in r²SCAN of a compound of Sb, Te, Hg or Tl can be too wide as well as too narrow."]}, "run_times": {"this_property": ["r²SCAN single point with electric field gradients (24 atoms, 100 k-points): 57 s on 16 vCPUs (AMD EPYC).", "r²SCAN single point (24 atoms, 100 k-points): 80 s on 16 vCPUs (AMD EPYC).", "Together these used 37 vCPU-minutes."]}}